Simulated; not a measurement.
{"formula": "Sr2ZnF6", "space_group": "Cmce", "property": "refractive index and optical absorption", "method": {"name": "r²SCAN by independent particles, moved to HSE06's gap, without excitons, local fields, phonons or spin–orbit coupling", "program": "dft", "known_error": "In our tests on 54 crystals with direct gaps over 1.2 eV, it missed the refractive index measured below the gap by 3% on average, while Abbe numbers were about a quarter too high, and absorption near the edge was often only half the measured."}, "notes": ["The onsets rest on HSE06's gap, which is too narrow in such halides, and leave out excitons, which lower a real edge and so take back part of that error. In our tests on five, that gap lay from 1.5 eV under the measured edge of absorption to 0.3 above it.", "The remaining notes are on the crystal's structure and ground state.", "The gap of a halide in r²SCAN is typically 25 to 35% too narrow, by our tests."], "values": {"refractive_index_at_long_wavelengths": 1.49, "electronic_permittivity": 2.22, "refractive_index_at_589_nm": 1.5, "refractive_index_at_589_nm_by_polarisation": {"along a": 1.49, "along b": 1.49, "along c": 1.51}, "birefringence_at_long_wavelengths": 0.018, "birefringence_at_589_nm": 0.018, "abbe_number": 100, "onset_of_direct_absorption_at_1_per_μm_eV": 8.2, "onset_above_band_gap_eV": 0.95, "onset_of_direct_absorption_at_10_per_μm_eV": 8.87, "direct_absorption_at_589_nm_per_μm": 0, "efficiency_of_an_ideal_solar_cell_0.5_μm_thick_by_direct_absorption_percent": 0.0}, "structure": {"cell": {"a": 5.466, "b": 15.97, "c": 5.764}, "sites": [["Sr", "8f", 0, 0.1586, 0.4989], ["Zn", "4a", 0, 0, 0], ["F", "8e", 0.25, 0.0414, 0.25], ["F", "8e", 0.25, 0.2428, 0.25], ["F", "8f", 0, 0.1147, 0.8986]], "relaxed_in": "r²SCAN", "starting_structure": "a calculated one from the Alexandria database"}, "ground_state": {"method": "r²SCAN", "program": "dft", "energy_above_hull_meV_per_atom": 31, "magnetic_order": "none"}, "notes_on_the_results": {"notes": ["Every transition is moved up by 1.71 eV, which makes the least direct gap 7.30 eV, as in HSE06. The band gap in HSE06 is 7.25 eV, and without phonons nothing is absorbed between the two.", "The transition across r²SCAN's least direct gap, at Γ, is forbidden or nearly so: its Kane energy 2|p|²/m is under 0.01 eV. The first transition at that point whose mean Kane energy is 1 eV or more lies 1.20 eV higher.", "Direct absorption that is under 1 per μm, but can still matter in a thick piece, begins at the least direct gap of 7.30 eV.", "Some polarisation reaches 1 per μm at 8.17 eV, and at 8.69 eV all of them do, a spread of 0.52 eV. By axis, it is first reached at 8.17 eV along a, 8.69 eV along b and 8.25 eV along c.", "Up to 14 eV, the mean ε₂, smoothed, has a peak of 2.7 at 13.5 eV."]}, "run_times": {"this_property": ["HSE06 single point with band energies, 2 runs (18 atoms, 36 k-points): 27 s (bands at 1 k-point) and 29 s (bands at 4 k-points) on 16 vCPUs (AMD EPYC).", "r²SCAN single point with independent-particle optics, 2 runs (18 atoms, 75 k-points): 23 s (1 k-point for the optics, 58 empty bands) and 5.3 min (78 empty bands) on 4 vCPUs (AMD EPYC).", "Together these used 38 vCPU-minutes."]}}